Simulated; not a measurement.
{"formula": "MgMnGeO4", "space_group": "Imma", "property": "effective masses", "method": {"name": "r²SCAN+U without spin–orbit coupling or phonons, as the bare bands' conductivity masses, averaged over each edge's carriers at 300 K", "program": "The DFT code and BoltzTraP2 26.3.1"}, "notes": ["A carrier's mass is the harmonic mean over directions.", "The distance to the next band is the least at one k-point, among the states within 0.1 eV of the edge.", "The moments are held in their order, which a real crystal may have lost at 300 K. Another order, even of nearly the same energy, can halve or double a heavy mass.", "These masses can depend strongly on the U, and with the same U two codes differed by a quarter in one of our tests. Real carriers in such a crystal may hop as small polarons, which are left out.", "The remaining notes are on the crystal's structure and ground state.", "In our tests on oxides of divalent Mn or Ni, the gap in r²SCAN with a U was mostly too narrow, by up to 1.8 eV.", "r²SCAN+U can choose the wrong magnetic order, or give one to a crystal that really has none."], "caution": "Some of these results are doubtful; see the notes after them.", "structure": {"cell": {"a": 5.942, "b": 5.936, "c": 8.698}, "sites": [["Mg", "4e", 0, 0.25, 0.642], ["Mn", "4c", 0.25, 0.25, 0.25], ["Ge", "4a", 0, 0, 0], ["O", "8h", 0, 0.0019, 0.2122], ["O", "8i", 0.2214, 0.25, -0.0016]], "relaxed_in": "r²SCAN+U (U = 1.7 eV on Mn)", "starting_structure": "a guess, made by putting other elements into a known structure and scaling its cell"}, "values": {"electron_mass_mₑ": 0.36, "electron_masses_by_direction_mₑ": {"along b": 0.33, "along c": 0.37, "along a": 0.38}, "electron_density_of_states_mass_mₑ": 0.35, "effective_density_of_conduction_states_at_300_K_per_cm3": 5.3e+18, "distance_to_the_next_conduction_band_of_its_spin_eV": 1.64, "hole_mass_mₑ": 3.4, "hole_masses_by_direction_mₑ": {"along a": 2.3, "along b": 2.3, "along c": 29}, "hole_density_of_states_mass_mₑ": 4.6, "effective_density_of_valence_states_at_300_K_per_cm3": 2.5e+20, "distance_to_the_next_valence_band_of_its_spin_eV": 0.0}, "ground_state": {"method": "r²SCAN+U", "program": "dft", "energy_above_hull_meV_per_atom": 95, "magnetic_order": "antiferromagnetic"}, "notes_on_the_results": {"notes": ["The gap of these bands, 0.79 eV, is well under HSE06's, 1.76, so their edges may be other states than the real ones, or have other shapes.", "The magnetic cell is twice as large as the crystal's primitive cell. That folds the bands, so the next band can be the same one, brought from another wavevector.", "The remaining notes are on the crystal's structure and ground state.", "Another structure of this formula, one from the Materials Project in space group Pnma, lies 91 meV per atom below the crystal."], "on_the_method": {"known_error": "We have no test on magnets or on bands as narrow as its holes', whose masses depend strongly on the functional and the U, and whose real carriers often hop as small polarons."}}, "run_times": {"this_property": ["r²SCAN+U single point with band energies, 6 runs (28 atoms, 150 k-points, spin-polarised): from 19 s (bands at 41 k-points) to 65 s (bands at 175 k-points) on 16 vCPUs (AMD EPYC), summing to 4.0 min.", "BoltzTraP2, band interpolation and Boltzmann transport (28 atoms, 6 bands, 312 irreducible k-points): 11 s on 4 vCPUs (AMD EPYC).", "Together these used 66 vCPU-minutes."]}}